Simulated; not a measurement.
{"formula": "Zr2N2Se", "space_group": "P6_3/mmc", "property": "Seebeck coefficient against doping and temperature", "of": {"carriers": "holes"}, "method": {"name": "Boltzmann equation at a constant relaxation time, on HSE06's bands with spin–orbit coupling", "program": "The DFT code and BoltzTraP2 26.3.1", "known_error": "In our tests on 16 doped crystals with gaps under 1 eV in r²SCAN, it missed 66 measured coefficients by 20 μV/K in the median, and nine in ten by under 70. Our tests had bands that were fitted to HSE06's levels at fewer k-points. Our checks add no k-points between the lines that a note describes, so a value can occasionally be off by several times what they show, above all where many bands cross near an edge, as in a supercell."}, "notes": ["Each mass is that of one parabolic band with as many holes and the same conductivity or Seebeck coefficient.", "The values without an axis are for grains of all orientations side by side.", "While one sign of carrier conducts, the coefficient depends on how the relaxation time changes with energy, and not on its length. The second set of values has scattering in proportion to the density of states, which in doped crystals missed measurements by more, nearly always falling short, and sometimes had the wrong sign.", "Doping only moves the Fermi level in the static crystal's bands, which is crude at 10²¹ per cm³. Phonon drag and polarons are left out, and whether the crystal can be so doped or so heated isn't calculated."], "caution": "Some of these results are doubtful; see the notes after them.", "structure": {"cell": {"a": 3.653, "c": 13.259}, "sites": [["Zr", "4f", "1/3", "2/3", 0.0982], ["N", "4f", "1/3", "2/3", 0.5658], ["Se", "2b", 0, 0, 0.25]], "relaxed_in": "r²SCAN", "starting_structure": "a calculated one from the Materials Project"}, "values": {"net_doping_per_cm3": [1e+18, 1e+19, 1e+20, 1e+21], "seebeck_coefficient_microvolt_per_K": {"300 K": [456, 265, 107, 39], "600 K": [561, 365, 183, 71], "900 K": [617, 429, 241, 100]}, "seebeck_coefficient_with_scattering_by_density_of_states_microvolt_per_K": {"300 K": [377, 192, 60, 16], "600 K": [485, 290, 117, 26], "900 K": [533, 350, 165, 42]}, "seebeck_coefficient_by_axis_microvolt_per_K": {"a": {"300 K": [466, 274, 111, 43], "600 K": [573, 377, 195, 78], "900 K": [631, 444, 256, 108]}, "c": {"300 K": [435, 246, 96, 6], "600 K": [531, 335, 149, 11], "900 K": [571, 380, 187, 32]}}, "conductivity_over_relaxation_time_1e18_per_ohm_m_s": {"300 K": [0.052, 0.51, 4.7, 31], "600 K": [0.045, 0.45, 4.2, 30], "900 K": [0.04, 0.39, 3.8, 29]}, "conductivity_over_relaxation_time_by_axis_1e18_per_ohm_m_s": {"a": {"300 K": [0.051, 0.51, 5.0, 41], "600 K": [0.048, 0.48, 4.7, 41], "900 K": [0.046, 0.45, 4.4, 39]}, "c": {"300 K": [0.053, 0.51, 4.1, 10], "600 K": [0.039, 0.38, 3.2, 10], "900 K": [0.029, 0.28, 2.5, 9.5]}}, "undoped_seebeck_coefficient_microvolt_per_K": {"600 K": -215, "900 K": -186}, "undoped_seebeck_coefficient_with_scattering_by_density_of_states_microvolt_per_K": {"600 K": -362, "900 K": -330}, "undoped_seebeck_coefficient_by_axis_microvolt_per_K": {"a": {"600 K": -285, "900 K": -213}, "c": {"600 K": 25, "900 K": -75}}, "undoped_conductivity_over_relaxation_time_1e18_per_ohm_m_s": {"600 K": 8.6e-05, "900 K": 0.0063}, "undoped_conductivity_over_relaxation_time_by_axis_1e18_per_ohm_m_s": {"a": {"600 K": 0.0001, "900 K": 0.0076}, "c": {"600 K": 5.8e-05, "900 K": 0.0038}}, "undoped_carriers_of_each_sign_per_cm3": {"600 K": 760000000000000.0, "900 K": 6e+16}, "fermi_level_below_the_valence_band_top_eV": {"300 K": [-0.06, 0.0, 0.1, 0.34], "600 K": [-0.2, -0.08, 0.06, 0.33], "900 K": [-0.36, -0.18, 0.01, 0.31]}, "conductivity_mass_in_electron_masses": {"300 K": [0.54, 0.55, 0.6, 0.91], "600 K": [0.62, 0.63, 0.67, 0.92], "900 K": [0.71, 0.71, 0.75, 0.96]}, "seebeck_mass_in_electron_masses": {"300 K": [0.75, 0.77, 0.84, 1.3], "600 K": [0.85, 0.85, 0.89, 1.2], "900 K": [0.94, 0.94, 0.97, 1.2]}, "highest_power_factor_over_relaxation_time_1e10_W_per_m_K2_s": {"300 K": 5.4, "600 K": 15, "900 K": 30}, "doping_at_that_power_factor_per_cm3": {"300 K": 7e+19, "600 K": 9e+20, "900 K": 7e+20}, "seebeck_coefficient_at_that_power_factor_microvolt_per_K": {"300 K": 129, "600 K": 76, "900 K": 115}, "with_a_coefficient_of_at_least_100_microvolt_per_K": {"highest_power_factor_over_relaxation_time_1e10_W_per_m_K2_s": {"600 K": 15}, "doping_at_that_power_factor_per_cm3": {"600 K": 3e+20}, "seebeck_coefficient_at_that_power_factor_microvolt_per_K": {"600 K": 125}}, "gap_of_these_bands_eV": 1.13}, "ground_state": {"method": "r²SCAN", "program": "dft", "energy_above_hull_meV_per_atom": 0, "magnetic_order": "none"}, "notes_on_the_results": {"notes": ["HSE06's levels were calculated at every k-point. A rough fit to them, from r²SCAN's bands, served only to choose the first of those k-points.", "The bands have a gap of 1.13 eV, against a gap of 0.66 eV in r²SCAN with spin–orbit coupling.", "The sums count the calculated bands' states within 1.2 eV of the band edges, with BoltzTraP2's limit on the Fermi function's argument (fd._FD_XMAX) set to 60. For the second set, our script finds the mean squared velocity at each energy in bins of 0.005 meV, on up to eight randomly shifted k-meshes.", "BoltzTraP2 interpolated the bands from 146 k-points that symmetry leaves distinct, and misses further points near the edges by about 2 meV. The crystal's lattice planes lie up to 13.3 Å apart, so each k-point near a band edge was put on a line of 12 across the zone, at right angles to those planes. As a check, the sums were repeated with lines of half as many, and with a Fourier series that is smoother from one line to the next, each time with other random shifts. That changes the given tables of Seebeck coefficients and conductivities by 5% or less, with a coefficient's size taken as at least 86 μV/K and at most 500.", "The undoped crystal's own electrons and holes change the coefficient by 10 μV/K or more up to 10¹⁸ per cm³ at 900 K, and the second set's often at heavier doping and lower temperature too. Those values hang on the gap, and on giving electrons and holes the same relaxation time.", "The undoped values hang on the gap, and the coefficient above all on the assumption that electrons and holes have the same relaxation time. At 600 and 900 K they hold only for a perfect crystal, since a real one's defects can outnumber so few carriers. At 300 K so few carriers cross the gap that they aren't given.", "The highest power factor is sought among the dopings of 10¹⁷ to 10²¹ per cm³ that give the coefficient the carriers' own sign, and leave the Fermi level within 0.5 eV of the gap. At 600 K its coefficient is under 100 μV/K in size, so the carriers' own conduction of heat would leave a poor thermoelectric.", "The remaining notes are on the crystal's structure and ground state.", "Learned potentials relaxed some other structures of this formula and put them higher, and DFT didn't calculate them, so one may still be lower.", "At its size, the gap in r²SCAN is typically 20 to 40% too narrow, by our tests, and can be under half the real one."]}, "run_times": {"this_property": ["r²SCAN+SOC single point with band energies, 5 runs (10 atoms, 192 k-points): from 9 s (bands at 17 k-points) to 21 s (bands at 77 k-points) on 16 vCPUs (AMD EPYC), summing to 62 s.", "Gaussian-process model of a hybrid's correction to the bands, 4 runs: 1 s each on 4 vCPUs (AMD EPYC), summing to 4 s.", "HSE06+SOC single point with band energies, 6 runs (10 atoms, 50 k-points, light settings): from 78 s (bands at 12 k-points) to 7.1 min (bands at 62 k-points) on 16 vCPUs, summing to 19 min.", "BoltzTraP2, band interpolation and Boltzmann transport, 3 runs (10 atoms, 9 bands): from 19 s to 22 s (both of those: 146 irreducible k-points) on 4 vCPUs (AMD EPYC), summing to 61 s.", "Together these used 5.4 vCPU-hours."]}}